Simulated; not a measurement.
{"formula": "AsP5", "space_group": "Cm", "property": "point defect", "of": {"defect": "O on P's site", "site": ["P", "2a", 0.2589, 0, 0.1387]}, "method": {"name": "DD-RSH-CAM supercell at one k-point, with the atoms held where r²SCAN+rVV10 left them after a search in PBEsol, and corrected for its size", "program": "VASP 6.6.1, with our DFT code for the band gap and the permittivities, our DFT code for the step to the valence-band top, and pydefect 0.10.1 for the correction", "known_error": "Seventeen donors' levels were 0.19 eV from measured ones on average, but the six deeper than 0.1 eV were 0.4 off and the worst 1.7. Any check of this hybrid's levels against measurement, here or in the notes, used r²SCAN's step from the supercell's highest filled level to the valence-band top. None was repeated with the hybrid's own step, which is used here. That step is calculated in our DFT code, and is taken to be the same in VASP."}, "notes": ["Only the nearest neighbours are listed, so longer bonds may be left out."], "caution": "Some of these results are doubtful; see the notes after them.", "structure": {"cell": {"a": 10.765, "b": 3.351, "c": 8.118, "beta": 121.87}, "sites": [["As", "2a", 0, 0, 0], ["P", "2a", 0.0369, 0, 0.4886], ["P", "2a", 0.2589, 0, 0.1387], ["P", "2a", 0.4263, 0, 0.7675], ["P", "2a", 0.6025, 0, 0.701], ["P", "2a", 0.7919, 0, 0.3449]], "relaxed_in": "r²SCAN+rVV10", "starting_structure": "a calculated one from the Alexandria database"}, "values": {"host_band_gap_eV": 0.72, "stable_charges": [0, -1], "further_charges_may_be_stable": true, "transition_levels": [{"charges": "0/-1", "above_valence_band_eV": 0.1, "below_conduction_band_eV": 0.62}]}, "ground_state": {"method": "r²SCAN+rVV10", "program": "our DFT code", "energy_above_hull_meV_per_atom": 30, "magnetic_order": "none"}, "notes_on_the_results": {"notes": ["Those differ slightly, which adds to the error of any difference between the runs, and can by itself fail a check.", "Charges from +1 to −1 were calculated, in a supercell of 48 atoms whose images lie 10.5 Å apart. There, at one mean-value k-point, away from Γ, VASP relaxed ten defect structures with PBEsol, and then, with r²SCAN+rVV10, the best at each charge that the defect held. A relaxation stops, often at its first step in the second functional, once it is predicted to gain under 4 meV more in the first or 8 meV in the second, and that gain is counted. One that runs out of steps may have up to 50 meV left. The size correction (after Kumagai and Oba) uses a static permittivity of 8.3 to 12.9 by axis, from our DFT code's perturbation theory with r²SCAN. That functional gives this crystal a direct gap of only 0.41 eV, so the permittivity is a rough one, from a coarse k-mesh that avoids the points of high symmetry. Of three sites it is on the one that is lowest at a charge of +1, by 0.09 and 0.75 eV in PBEsol. Its other charges were started only there, and on another site its levels may differ. Of the five sites that P has, only three were calculated.", "VASP then ran DD-RSH-CAM on two of the defect's structures and on the perfect cell, with the atoms held. Those are the states that were stable in r²SCAN or might become so, and the hybrid hasn't tested any other charge. The valence-band top is the perfect cell's highest level, moved by DD-RSH-CAM's own step from its k-point to the true top, and the gap of 0.7 eV is DD-RSH-CAM's by our DFT code. The step from the perfect cell's highest filled level to the valence-band top is 0.40 eV, by two DD-RSH-CAM runs in our DFT code on r²SCAN+rVV10's structures: the perfect supercell at its one k-point, and the crystal's own cell on a k-mesh. Having only one k-point shifts that level, usually downwards through the exact exchange, and counting the step from it cancels that error. DD-RSH-CAM's share of exact exchange falls from 100% at short range to 8% at long range, which is the inverse of the crystal's electronic permittivity, and is half way between at 0.4 Å.", "As the Fermi level rises through the gap, the defect's charge goes from 0 to −1. (0/−1) lies 0.10 eV above the valence-band top and 0.62 eV below the conduction-band bottom. No positive state was found to be stable in the gap.", "Counting from the valence-band top, the study from r²SCAN+rVV10's energies, in HSE06's gap of 0.8 eV, has (0/−1) shallow, about 0.053 eV from the valence-band top by a hydrogen-like model. Not all of that study's levels are settled.", "At a charge of 0, with one unpaired electron and 47% of the atoms' spin on one P, it has 1 P at 1.66 Å and 1 As at 1.93 Å, where P had 2 P at 2.26 Å and 1 As at 2.39 Å (of which 1 P is now 3.01 Å away), and lies 0.7 Å off the site. At a charge of −1, it has 1 P at 1.65 Å and 1 As at 1.94 Å, where P had 2 P at 2.26 Å and 1 As at 2.39 Å (of which 1 P is now 3.11 Å away), and lies 0.7 Å off the site.", "At a charge of −1, DD-RSH-CAM leaves a force of 0.9 eV/Å, net of any in the perfect cell, on an atom, so that state might gain up to some tenths of an eV by relaxing.", "The study in r²SCAN has this doubt. By a count of its electrons it could be a donor, but no run at a positive charge gave a state that is counted. r²SCAN's valence band lies above HSE06's, and may cover a donor level. So any level near that band may be wrong, and a positive charge may be stable.", "The remaining notes are on the crystal's structure and ground state.", "In r²SCAN+rVV10, a gap as narrow as this crystal's is often half the real one, or less."]}, "run_times": {"this_property": ["Our DFT code, r²SCAN DFPT permittivity and Born charges with their ground state (6 atoms, 300 k-points, further k-points of its own for the field's response): 51 s on 16 vCPUs (AMD EPYC).", "Our DFT code, RPA@r²SCAN dielectric matrix at one q-point with its ground state (6 atoms, 5 k-points, 1,116 empty bands, 150 eV screening cutoff): 12 s on 16 vCPUs (AMD EPYC).", "Our DFT code, DD-RSH-CAM single point (6 atoms, 135 k-points): 73 s on 16 vCPUs (Intel Xeon).", "Our DFT code, DD-RSH-CAM's screened stand-in single point with band energies (6 atoms, 135 k-points, bands at 6 k-points): 84 s on 16 vCPUs (AMD EPYC).", "Our DFT code, r²SCAN single point, 2 runs (6 atoms): 6 s (81 k-points) and 12 s (300 k-points) on 4 vCPUs (AMD EPYC).", "Our DFT code, r²SCAN single point with band energies (6 atoms, 200 k-points, bands at 285 k-points): 12 s on 16 vCPUs (AMD EPYC).", "Our DFT code, r²SCAN single point with band energies (6 atoms, 200 k-points, bands at 16 k-points): 11 s on 4 vCPUs (AMD EPYC).", "Our DFT code, HSE06 single point with band energies (6 atoms, 135 k-points, bands at 5 k-points): 1.9 min on 16 vCPUs (Intel Xeon).", "Our DFT code, r²SCAN single point with band energies (6 atoms, 144 k-points, bands at 4 k-points): 5 s on 4 vCPUs (AMD EPYC).", "Our DFT code, r²SCAN DFPT permittivity and Born charges with their ground state (6 atoms, 81 k-points): 38 s on 16 vCPUs (AMD EPYC).", "Our DFT code, r²SCAN DFPT Γ-point phonons with their ground state (6 atoms, 81 k-points): 2.4 min on 16 vCPUs (AMD EPYC).", "pydefect, finite-size charge corrections, 10 runs: 2 to 3 s each on 4 vCPUs (AMD EPYC), summing to 26 s.", "Our DFT code, DD-RSH-CAM single point of the perfect supercell for the step to the valence-band top (48 atoms, 1 k-point): 19 s on 16 vCPUs (Intel Xeon).", "Our DFT code, DD-RSH-CAM single point with band edges for the step to the valence-band top (6 atoms, 160 k-points): 10 s on 16 vCPUs (Intel Xeon).", "Its runs, timed or not, include those on the perfect crystal, and the semilocal search for the defect's structures."]}}